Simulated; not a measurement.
{"formula": "Rb3Mg2PuCl9", "space_group": "P-3m1", "property": "relaxed structure and formation energy", "method": {"name": "r²SCAN+rVV10", "program": "dft", "known_error": "On compounds of Pa to Cm in our tests, with or without rVV10, it missed over 50 measured formation enthalpies by 0.07 to 0.08 eV per atom and 147 volumes by 2.2% on average."}, "notes": ["A learned potential took the relaxation's first steps, and DFT finished it. No distortion of lower symmetry was looked for, except any that an order of spins or orbitals brings, so the crystal may be unstable against one.", "The values with spin–orbit coupling rest on a further run, with no atom moved and the spins started along c. All the others leave it out. With Pa to Cm we haven't tested the coupling's effect on the formation energy against measurement, and it can differ much between functionals and between programs.", "The hull is built from a list of measured and predicted phases of these elements, in the same method. Most of those were relaxed by a learned potential and then loosely by DFT, which in a few left the potential's cell as it was.", "In our tests the cohesive energies of Th to Cm missed by up to 1 eV per atom.", "The density takes Pu's mass number as 244.", "A label such as Rb1 counts that element's sites, in the structure's order.", "The formation energy is relative to bcc Rb, hcp Mg, distorted δ-Pu (not its usual form, antiferromagnetic in r²SCAN+rVV10, unlike the real metal) and Cl₂ molecules.", "Our list of phases has no other structure of this formula, so none was compared.", "A partly filled 5f shell has several states in r²SCAN, and a calculation can end in one that is up to 0.1 eV per atom above the lowest, with another gap and another ranking of the magnetic orders. In our tests, r²SCAN put plutonium's dihalides, Pu₂Cl₅ and Pu₂Br₅ 50 to 150 meV per atom below mixtures of the metal and the trihalide. That is doubtful, since a study of the phase diagram of Pu and PuCl₃ found no lower chloride (Los Alamos report LADC-5728).", "The moments on plutonium are the spins alone, without the orbital moment, which opposes the spin and is usually as large or larger. The real moments on plutonium, and their order, may be quite different, or they may vanish. With five 5f electrons plutonium's real moment is about 1 μB at most, and with six it is zero, so a larger spin here doesn't mean a larger real moment.", "Plutonium has no stable isotope, so this crystal is radioactive.", "With spin–orbit coupling a gap in r²SCAN+rVV10 is usually too narrow, so it needn't be nearer the real one than the gap without.", "r²SCAN+rVV10 can choose the wrong magnetic order, or give one to a crystal that really has none."], "caution": "Some of these results are doubtful; see the notes after them.", "structure": {"cell": {"a": 7.263, "c": 9.049}, "sites": [["Rb", "1a", 0, 0, 0], ["Rb", "2d", "1/3", "2/3", 0.3202], ["Mg", "2d", "1/3", "2/3", 0.8471], ["Pu", "1b", 0, 0, 0.5], ["Cl", "3e", 0.5, 0, 0], ["Cl", "6i", 0.1755, 0.8245, 0.6858]], "relaxed_in": "r²SCAN+rVV10", "before_relaxation": {"source": "a calculated one from the Alexandria database", "space_group": "P-3m1", "cell": {"a": 7.39, "c": 9.188}, "sites": [["Rb", "1a", 0, 0, 0], ["Rb", "2d", "1/3", "2/3", 0.3158], ["Mg", "2d", "1/3", "2/3", 0.8446], ["Pu", "1b", 0, 0, 0.5], ["Cl", "3e", 0.5, 0, 0], ["Cl", "6i", 0.1749, 0.8251, 0.6833]]}}, "values": {"formation_energy_eV_per_atom": -2.271, "energy_above_hull_meV_per_atom": 46, "cohesive_energy_eV_per_atom": 3.71, "band_gap_eV": 0.31, "gap_is_direct": true, "least_direct_gap_eV": 0.31, "density_g_per_cm3": 3.49, "volume_Å3_per_atom": 27.56, "magnetic_order": "ferromagnetic", "kind_of_order_is_decided_in_this_method": false, "net_moment_μB_per_formula_unit": 6.0, "formation_energy_with_spin_orbit_eV_per_atom": -2.247, "band_gap_with_spin_orbit_eV": 0.0, "dimensions_of_bonding": 3, "is_polar": false, "nearest_neighbours_Å": {"Mg–Cl": 2.46, "Pu–Cl": 2.77, "Rb–Cl": 3.58}, "neighbours": {"Rb1": "12 Cl (6 at 3.60 and 6 at 3.63 Å) [RbCl₁₂ cuboctahedron]", "Rb2": "12 Cl (3 at 3.58, 6 at 3.63 and 3 at 3.86 Å) [RbCl₁₂ cuboctahedron]", "Mg": "6 Cl (3 at 2.46 and 3 at 2.51 Å) [MgCl₆ octahedron]", "Pu": "6 Cl at 2.77 Å [PuCl₆ octahedron]", "Cl1": "2 Mg at 2.51 Å (180° apart) and 4 Rb (2 at 3.58 and 2 at 3.63 Å)", "Cl2": "1 Mg at 2.46 Å, 1 Pu at 2.77 Å and 4 Rb (1 at 3.60, 2 at 3.63 and 1 at 3.86 Å)"}, "lowest_mixture_of_other_formulas": [{"formula": "Rb3Mg2Cl7", "space_group": "I4/mmm", "share_of_atoms": 0.677, "formation_energy_eV_per_atom": -2.31, "structure_is_from": "Alexandria"}, {"formula": "Pu2Cl5", "space_group": "C2/c", "share_of_atoms": 0.179, "formation_energy_eV_per_atom": -2.505, "structure_is_from": "OQMD"}, {"formula": "Rb2PuCl5", "space_group": "Pnma", "share_of_atoms": 0.123, "formation_energy_eV_per_atom": -2.468, "structure_is_from": "the Materials Project"}, {"formula": "Mg", "share_of_atoms": 0.021}], "energy_above_that_mixture_meV_per_atom": 46}, "notes_on_the_results": {"notes": ["Through its 6 Cl, Mg shares corners with 3 Mg (Mg–Cl–Mg 180°) and 3 Pu. Through its 6 Cl, Pu shares corners with 6 Mg. That count leaves out Rb.", "The magnetic order is undecided, since the lowest states are too close to rank with confidence.", "The gap depends on the order: in r²SCAN+rVV10 and on the same k-points, another state, with opposed spins and no net moment, has a gap that is 0.08 eV wider.", "A distortion to a lower symmetry shifts atoms by up to 0.01 Å, which is averaged out in the structure that is given.", "The band gap is direct, at Γ. Both edges of the gap belong to the majority spin. r²SCAN puts the filled 5f levels of plutonium too high and the empty ones too low, so the real gap may be much wider than r²SCAN's, as it was by 1.5 to 2 eV in our tests of three dioxides.", "With spin–orbit coupling any gap is at most 0.02 eV."]}, "run_times": {"relaxation_and_ground_state": ["The learned potential PET-OMat, first guess at the structure, which DFT may not use (15 atoms): 11 s on 4 vCPUs (AMD EPYC).", "r²SCAN+rVV10 single point, 2 runs (15 atoms, 36 k-points, spin-polarised): 27 s (light settings) and 80 s on 4 vCPUs (Intel Xeon).", "r²SCAN+rVV10 single point, 16 runs (spin-polarised): from 19 s (15 atoms, 36 k-points, light settings) to 11 min (30 atoms, 45 k-points) on 16 vCPUs, summing to 23 min.", "r²SCAN+rVV10 relaxation, 3 runs (spin-polarised): from 2.4 min (15 atoms, 100 k-points, 5 steps) to 4.5 min (30 atoms, 24 k-points, 6 steps) on 16 vCPUs (Intel Xeon), summing to 11 min.", "r²SCAN+rVV10 single point with band energies, 3 runs (15 atoms, spin-polarised): from 50 s (36 k-points, bands at 11 k-points) to 2.1 min (84 k-points, bands at 100 k-points) on 16 vCPUs (Intel Xeon), summing to 3.8 min.", "r²SCAN+rVV10+SOC single point with band energies (15 atoms, 36 k-points, bands at 11 k-points): 25 min on 16 vCPUs (Intel Xeon).", "Together these used 17 vCPU-hours."]}}